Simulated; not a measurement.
{"formula": "Cr2GaC", "space_group": "P6_3/mmc", "property": "relaxed structure and ground state", "method": {"name": "LDA", "program": "dft", "in_general": "The crystal is relaxed with density functional theory in a plane-wave PAW code, using LDA, the local density approximation, with spin. DFT starts from a learned potential's guess (PET-MAD or PET-OMat) where that lies near the starting structure, and from the starting structure too where the guess goes far. A few collinear magnetic orders are tried wherever a moment survives, and the relaxation keeps the starting symmetry unless such an order lowers it. All this is at 0 K, for perfectly ordered crystals, without zero-point energy, spin–orbit coupling, a Hubbard U or long-range dispersion forces.", "caveats": ["Its PAW files were made for PBE, and in tests two programs' LDA formation energies typically differed by 0.01 eV per atom, and by 0.02 in oxides."]}, "values": {"volume_Å3_per_atom": 10.46, "density_g_per_cm3": 7.37, "formation_energy_eV_per_atom": -0.217, "band_gap_eV": 0.0, "magnetic_order": "none"}, "structure": {"cell": {"a": 2.807, "c": 12.259}, "sites": [["Cr", "4f", "1/3", "2/3", 0.5856], ["Ga", "2c", "1/3", "2/3", 0.25], ["C", "2a", 0, 0, 0]], "relaxed_in": "LDA", "starting_structure": "a calculated one from the Materials Project", "before_relaxation": {"space_group": "P6_3/mmc", "cell": {"a": 2.843, "c": 12.421}, "sites": [["Cr", "4f", "1/3", "2/3", 0.5855], ["Ga", "2c", "1/3", "2/3", 0.25], ["C", "2a", 0, 0, 0]]}}, "notes_on_the_results": {"notes": ["Relaxed Cr₂GaC: space group P6_3/mmc, 8 atoms in the primitive cell, 10.46 Å³ per atom, 7.37 g/cm³", "Neighbours: Cr has 3 C at 1.93 Å, 3 Ga at 2.59 Å and 9 Cr (3 at 2.65 and 6 at 2.81 Å). Ga has 6 Cr at 2.59 Å and 6 Ga at 2.81 Å [anticuboctahedron]. C has 6 Cr at 1.93 Å [CCr₆ octahedron, angles 87 to 93°].", "Formation energy: −0.217 eV per atom, from bcc Cr (space group Im-3m), α-Ga (space group Cmce) and graphite (space group P6_3/mmc).", "Magnetism: no moments. No lower state came from starting with parallel or opposed spins.", "Band gap (LDA): none, so it is a metal. The density of states at the Fermi level, averaged over about 0.1 eV, is 0.76 per eV per atom."]}, "run_times": {"this_calculation": ["LDA single point, 19 runs: from 6 s (8 atoms, 441 k-points, light settings) to 26 s (16 atoms, 294 k-points, spin-polarised, light settings) on 4 vCPUs, summing to 3.9 min.", "LDA relaxation (8 atoms, 507 k-points, 6 steps): 8 s on 4 vCPUs (Intel Xeon).", "LDA relaxation, 2 runs (16 atoms, 180 k-points, spin-polarised): 14 s (7 steps) and 20 s (8 steps) on 16 vCPUs.", "LDA single point with band energies (8 atoms, 784 k-points, bands at 244 k-points): 8 s on 4 vCPUs (AMD EPYC).", "Together these used 26 vCPU-minutes."]}}